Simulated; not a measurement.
{"formula": "Y(ClO4)3", "space_group": "P6_3/m", "property": "lattice thermal conductivity", "of": {"temperature_K": 300}, "method": {"name": "the phonons' Boltzmann equation with three-phonon, four-phonon and isotope scattering, and wave-like tunnelling between branches, on forces from r²SCAN", "program": "The DFT code, phono3py 4.13 and FourPhonon 1.3, with our own scripts for the force constants", "known_error": "In our tests near 300 K, some in PBEsol, crystals that were too anharmonic for this method or had imaginary modes came out at 0.3 to 4 times the measured value."}, "notes": ["The crystal is taken as perfectly ordered, and any mixing of its elements on one kind of site, as in a solid solution, would usually lower the conductivity, and greatly if their masses differ widely.", "An element's sites are numbered in the order in which the structure lists them.", "Wavevectors q are in the reciprocal axes of the conventional cell.", "The remaining notes are on the crystal's structure and ground state.", "The gap in r²SCAN is typically 20 to 30% too narrow, by our tests."], "caution": "Some of these results are doubtful; see the notes after them.", "structure": {"cell": {"a": 9.485, "c": 5.561}, "sites": [["Y", "2c", "1/3", "2/3", 0.25], ["Cl", "6h", 0.3936, 0.0941, 0.25], ["O", "6h", 0.0811, 0.3839, 0.25], ["O", "6h", 0.2894, 0.16, 0.25], ["O", "12i", 0.1467, 0.6468, 0.5395]], "relaxed_in": "r²SCAN", "starting_structure": "a calculated one from the Materials Cloud three-dimensional crystals database, as copied in the data set Massive Atomic Diversity"}, "values": {"conductivity_W_per_m_K": null}, "ground_state": {"method": "r²SCAN", "program": "dft", "energy_above_hull_meV_per_atom": 104, "magnetic_order": "none"}, "notes_on_the_results": {"notes": ["The conductivity isn't settled, since the calculation gives its phonons a mean width of 20.6% of their frequencies, counting none as over 100%, which is too wide for the method, whose limit is 8%. That width may be the method's error, since the crystal has stiff bonds, with phonons up to 1289 cm⁻¹, and where such bonds swing, as in a molecular ion, this method can overstate four-phonon scattering. Without four-phonon scattering, whose calculated rates are unsure once they are so high, the mean width would be 6.8%. The fitted force constants give no imaginary phonon.", "The solution itself came to 0.84 W/(m K), as a mean over directions. That and the figures below may be far off, and count as no values. In our tests, crystals that were too anharmonic mostly came out at 0.4 to 0.9 times their measured conductivities, but CuI at 4 times. The force constants were fitted to the forces in 46 randomly displaced supercells, with Born charges found by perturbation theory with r²SCAN.", "By direction, the solution came to 0.74 W/(m K) in the plane of a and b, and 1.06 along c.", "The heat capacity is 1.95 MJ/(m³ K). In displacements as large as classical thermal motion's, the cubic forces are 13% of the harmonic ones. The strongest bonds set that figure, which says little of a loosely held atom. Over all the modes, most of which carry little heat, the phonons' widths are on average 20.6% of their frequencies, and would be 6.8% without four-phonon scattering. Four-phonon collisions make 42% of the scattering of those that carry the heat.", "Half of the heat is carried by phonons below 57 cm⁻¹, and nine tenths below 454, in a spectrum that reaches 1289 and whose widest gap runs from 629 to 982. Half is carried by free paths of over 1.00 nm, in modes that hold 2.1% of the heat capacity. Half is carried by phonons that are faster than 1.5 km/s, and half by those that live longer than 0.81 ps. These medians follow whichever modes still carry the heat, so more scattering can raise them.", "By frequency, in steps of 50 cm⁻¹ from zero, the shares of the heat are 46, 23, 7, 5, 5, 1, 0, 0, 1 and 8%, with 4% above 500. By branch, counted from the lowest at each wavevector, the first 6 carry 12, 6, 13, 1, 20 and 5%, and the other 90 together 43%.", "These are the 8 modes with the largest shares of the heat on this mesh of 175 wavevectors, each with its number of equivalent wavevectors, its frequency, speed and lifetime, and their joint share: branch 5 at q = (0, 0, 1/7), ×2, 47 cm⁻¹, 5.1 km/s, 3.9 ps, 16.1%; branch 3 at q = (1/5, 0, 0), ×6, 29 cm⁻¹, 3.4 km/s, 2.2 ps, 10.5%; branch 1 at q = (1/5, 0, 0), ×6, 15 cm⁻¹, 1.6 km/s, 9.3 ps, 9.0%; branch 2 at q = (1/5, 1/5, 0), ×6, 29 cm⁻¹, 2.0 km/s, 1.9 ps, 2.5%; branch 6 at q = (1/5, 0, 3/7), ×12, 73 cm⁻¹, 2.3 km/s, 0.74 ps, 2.0%; branch 3 at q = (1/5, 1/5, 0), ×6, 42 cm⁻¹, 1.7 km/s, 1.4 ps, 1.4%; branch 6 at q = (2/5, 0, 3/7), ×12, 74 cm⁻¹, 1.6 km/s, 0.81 ps, 1.0%; branch 3 at q = (2/5, 1/5, 2/7), ×12, 50 cm⁻¹, 1.9 km/s, 0.49 ps, 0.9%. The modes nearest Γ also stand for the longer waves that the mesh misses, so their shares, and those of the lowest frequencies, depend on the mesh. The four-phonon rates are sampled at random, so the lifetime and share of a mode that is scattered mostly that way can be far off.", "It would be 26% higher without four-phonon scattering, 1% higher with one isotope of each element, and the same by relaxation times. Tunnelling between modes gives 83% of it, or 0.70 W/(m K), which is left out of the shares of the heat above. Our own correction for the longest sound waves, which phono3py's mesh samples poorly, gives 3% of the conductivity. In grains of 100 nm, whose walls scatter every phonon, it is 0.84 W/(m K), or 100% as much. That includes 0.70 W/(m K) of tunnelling, which was calculated again with the walls' scattering added to the modes' widths. Of the heat in those grains, tunnelling aside, half is carried below 68 cm⁻¹ and nine tenths below 456, and the lowest three branches carry 30%. With tunnelling, the conductivity within such a grain is 0.73 W/(m K) along a, 0.73 along b and 1.04 along c. Tunnelling isn't calculated again for the mean values without four-phonon scattering and with one isotope of each element, but is held at 0.70 W/(m K).", "By the fitted force constants, the lowest optical mode at Γ is 48 cm⁻¹, with 89% of its kinetic energy on O (79% on O3) and 11% on Cl; and the lowest mode of the waves that double the cell, at M, is 24 cm⁻¹, moving the atoms mostly perpendicular to c, with 51% of its kinetic energy on O (23% on O3 and 17% on O2), 26% on Cl and 23% on Y. Under 40 cm⁻¹ the fit can be off by tens of cm⁻¹, and can hide a weak instability. A mode can be low because its atoms are heavy, so these shares needn't show which atom is held most loosely.", "At 300 K its phonons are strongly damped. Heat then also shifts their frequencies, which is left out, and can change the value by a third or more. The widths and the four-phonon share may be too high, and the conductivity too low, since the crystal has stiff bonds, with phonons up to 1289 cm⁻¹, and where such bonds swing, as in a molecular ion, this method can overstate four-phonon scattering.", "A separate calculation of its harmonic spectrum, by frozen waves, found no imaginary mode at its own wavevectors."]}, "run_times": {"this_property": ["Drawing of randomly displaced supercells: 2 s on 4 vCPUs (AMD EPYC).", "r²SCAN single point, 50 runs: from 7 s (96 atoms, 4 k-points) to 63 s (160 atoms, 4 k-points) on 16 vCPUs, summing to 18 min.", "r²SCAN DFPT permittivity and Born charges with their ground state (32 atoms, 36 k-points, further k-points of its own for the field's response): 14 s on 16 vCPUs (AMD EPYC).", "phono3py and FourPhonon, phonon Boltzmann transport with three-phonon scattering and randomly sampled four-phonon processes, after a fit of force constants to given forces (32 atoms, 175 three-phonon q-points): 5.0 min on 16 vCPUs (AMD EPYC).", "Together these used 6.2 vCPU-hours."]}}